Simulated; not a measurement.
{"formula": "MgMnF5", "space_group": "P2_1/c", "property": "altermagnetism and spin splitting", "method": {"name": "r²SCAN+U (U = 1.7 eV on Mn)", "program": "dft", "known_error": "Its classing of a given order agreed with a second analysis for all 137 antiferromagnets in our tests, and r²SCAN overstated the largest splitting by 40% in the one metal that we set against photoemission (Yang et al., arXiv:2405.12575)."}, "notes": ["These values belong to the calculated collinear order, which may well not be the real one, and another order would have others.", "In the calculated order, spins are opposed in all of the Mn–Mn pairs at 3.87 Å and in none at 5.00 Å. The real crystal's pattern can be another.", "The remaining notes are on the crystal's structure and ground state.", "In our tests on five chlorides and bromides, the gap in r²SCAN with a U was up to 1.5 eV too narrow. We have tested no fluoride, whose gap may be several eV too narrow.", "r²SCAN+U can choose the wrong magnetic order, or give one to a crystal that really has none."], "caution": "Some of these results are doubtful; see the notes after them.", "structure": {"cell": {"a": 4.996, "b": 9.399, "c": 7.727, "beta": 110.07}, "sites": [["Mg", "4e", 0.0246, 0.013, 0.2187], ["Mn", "4e", 0.3886, 0.24, 0.6282], ["F", "4e", 0.0881, 0.1183, 0.6225], ["F", "4e", 0.1381, 0.1111, 0.0108], ["F", "4e", 0.3049, 0.16, 0.3583], ["F", "4e", 0.3084, 0.6388, 0.3479], ["F", "4e", 0.3664, 0.6027, 0.7492]], "relaxed_in": "r²SCAN+U (U = 1.7 eV on Mn)", "starting_structure": "a calculated one from the Materials Project"}, "values": {"is_altermagnet": true, "largest_spin_moment_within_a_sphere_μB": 3.23, "wave_type": "d", "mean_splitting_in_the_top_1_eV_of_filled_states_eV": 0.013, "mean_splitting_in_the_bottom_1_eV_of_empty_states_eV": 0.004, "largest_splitting_in_those_filled_states_eV": 0.037, "is_clearly_below_other_sorts_of_order": false, "best_other_order_less_best_altermagnet_meV_per_magnetic_atom": -0.1}, "ground_state": {"method": "r²SCAN+U", "program": "dft", "energy_above_hull_meV_per_atom": 35, "magnetic_order": "antiferromagnetic"}, "notes_on_the_results": {"notes": ["It is an altermagnet, of d-wave type. No translation or inversion takes one spin's atoms to the other's, but a twofold screw rotation does. So the two spins' bands are split, with a sign that changes across two surfaces through Γ. Of the orders that were searched, the best that isn't an altermagnet lies within 0.5 meV per Mn of it, which is too close to rank. That compares the best order of each sort on the structure and k-points of the search's rougher runs, and so leaves out what each gains by relaxing. An order that alternates from cell to cell is no altermagnet. For each of the 7 distinct ways to double the cell, the one that is most like this order was also run, with no atom moved from this order's own relaxed structure. The lowest of those, which alternates across the (100) planes, lies within 0.5 meV per Mn of it, which is too close to rank. The energy that is given for the best other order counts the lowest of the doubled cells too.", "The splittings leave out spin–orbit coupling, and are between each band and the same band of the other spin at its k-point. A mean splitting is over a mesh of 251 k-points that is skewed to keep off the planes where symmetry allows no splitting. The largest splitting found in the top 1 eV of the filled states is 0.037 eV, between −0.12 and −0.09 eV from the valence top, at a point near k = (0.25, 0.17, 0.25). Bands are paired in order of energy, which understates a splitting where they cross. Here k is in the reciprocal axes of the conventional cell."]}, "run_times": {"this_property": ["r²SCAN+U single point with band energies (28 atoms, 108 k-points, bands at 125 k-points, spin-polarised): 54 s on 16 vCPUs (AMD EPYC).", "r²SCAN+U single point, 8 runs (spin-polarised): from 19 s (28 atoms, 64 k-points) to 43 s (56 atoms, 32 k-points) on 16 vCPUs (AMD EPYC), summing to 4.2 min.", "Together these used 81 vCPU-minutes."]}}